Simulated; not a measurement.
{"formula": "Rh8Pt", "space_group": "I4/mmm", "property": "plasma frequency and Fermi velocity", "method": {"name": "r²SCAN", "program": "The DFT code and BoltzTraP2 26.3.1", "known_error": "In our tests on 28 metals, its plasma frequencies missed the measured ones by 13% in the median and were mostly too high, most of all in the magnets Fe and FeSn, at 1.7 and 2.6 times the measured."}, "notes": ["BoltzTraP2 interpolated the bands from 7650 irreducible k-points. The sums over the Fermi surface are at 300 K, without spin–orbit coupling. The plasma frequency is Drude's, unscreened. All electrons are taken to have one mean free path λ, which isn't calculated. Correlations that make electrons heavier are left out."], "structure": {"cell": {"a": 8.094, "c": 3.816}, "sites": [["Rh", "8h", 0.3312, 0.3312, 0], ["Rh", "8i", 0.3357, 0, 0], ["Pt", "2a", 0, 0, 0]], "relaxed_in": "r²SCAN", "starting_structure": "a calculated one from the Alexandria database"}, "values": {"plasma_frequency_eV": 8.43, "rms_fermi_velocity_1e5_m_per_s": 5.41, "resistivity_times_mean_free_path_1e-16_ohm_m2": 4.0, "lowest_plasma_frequency_eV": 8.4, "highest_plasma_frequency_eV": 8.5, "resistivity_times_mean_free_path_along_best_axis_1e-16_ohm_m2": 3.89, "resistivity_times_mean_free_path_along_worst_axis_1e-16_ohm_m2": 4.05}, "ground_state": {"method": "r²SCAN", "program": "dft", "energy_above_hull_meV_per_atom": 0, "magnetic_order": "none"}, "notes_on_the_results": {"notes": ["The plasma frequency is 8.40 eV in the ab plane and 8.50 along c, with a root mean square of 8.43. On their own k-mesh, these sums have 1.29 states per eV and atom at the Fermi level.", "The resistivity times λ is 4.05 × 10⁻¹⁶ Ω m² in the ab plane and 3.89 along c, with a harmonic mean of 4.00."]}, "run_times": {"this_property": ["r²SCAN single point with band energies, 2 runs (9 atoms, 360 k-points): 14 s (bands at 78 k-points) and 19 s (bands at 159 k-points) on 4 vCPUs (AMD EPYC).", "r²SCAN single point with band energies, 20 runs (9 atoms, 360 k-points): from 12 s (bands at 320 k-points) to 22 s (bands at 910 k-points) on 16 vCPUs, summing to 5.6 min.", "BoltzTraP2, band interpolation and Boltzmann transport, 5 runs (9 atoms, 15 bands): from 8 s (78 irreducible k-points) to 72 s (2,730 irreducible k-points) on 4 vCPUs (AMD EPYC), summing to 1.9 min.", "BoltzTraP2, band interpolation and Boltzmann transport (9 atoms, 15 bands, 7,650 irreducible k-points): 6.4 min on 32 vCPUs (AMD EPYC).", "Together these used 5.1 vCPU-hours."]}}